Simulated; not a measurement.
{"formula": "CaSnB12", "space_group": "Fm-3m", "property": "band gap under pressure", "method": {"name": "r²SCAN, from cells of slightly less and more volume with the shape and atoms relaxed, at 0 K", "program": "dft", "known_error": "In our tests of r²SCAN on nine mostly stiff crystals without moments, the gap's dE/d ln V was on average 1.0 eV from the measured one and its dE/dP 7 meV per GPa, though a soft crystal's error per GPa can be many times that."}, "notes": ["The slopes leave out spin–orbit coupling, which can change them."], "caution": "The crystal's structure or ground state is in some doubt; see the notes after the results.", "structure": {"cell": {"a": 8.333}, "sites": [["Ca", "4a", 0, 0, 0], ["Sn", "4b", 0.5, 0.5, 0.5], ["B", "48g", 0.1011, 0.25, 0.25]], "relaxed_in": "r²SCAN", "starting_structure": "a calculated one from the Alexandria database"}, "values": {"gap_slope_with_pressure_meV_per_GPa": -15.6, "gap_slope_with_log_volume_eV": 2.43, "least_direct_gap_slope_with_log_volume_eV": 2.43, "hydrostatic_bulk_modulus_GPa": 156}, "ground_state": {"method": "r²SCAN", "program": "dft", "energy_above_hull_meV_per_atom": 104, "band_gap_eV": 0.49, "band_gap_with_spin_orbit_eV": 0.49, "magnetic_order": "none"}, "notes_on_the_results": {"notes": ["With 2% less and more volume (steps of 0.02 in ln V), and the shape and atoms relaxed, the pressure changes by +3.23 and −3.00 GPa, which is a bulk modulus of 156 GPa.", "The r²SCAN gap changes by −48 meV when squeezed and by +49 meV when stretched, so dE/d ln V is 2.43 eV and dE/dP is −15.6 meV per GPa.", "The gap stays direct, so the least direct gap has nearly the same slope.", "The remaining notes are on the crystal's structure and ground state.", "In r²SCAN, a gap as narrow as this crystal's is often half the real one, or less."]}, "run_times": {"this_property": ["r²SCAN relaxation in a fixed cell, 2 runs (14 atoms, 7×7×7 k-mesh): 6 s (1 step) and 11 s (3 steps) on 16 vCPUs (Intel Xeon).", "r²SCAN relaxation in a fixed cell (14 atoms, 7×7×7 k-mesh, 3 steps): 11 s on 4 vCPUs (Intel Xeon).", "r²SCAN single point with band energies, 3 runs (14 atoms, 6×6×6 k-mesh, bands at 23 k-points): 7 s each on 4 vCPUs (Intel Xeon), summing to 21 s.", "Together these used 6.7 vCPU-minutes."]}}